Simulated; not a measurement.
{"molecule": "AsHEt", "what": "The cross section and rate for the ionisation of ethylhydridoarsenic by electrons, with its polarisability, in the gas", "formula": "C2H6As", "ligands": {"Et": "ethyl"}, "about": "Each species is calculated as one molecule in vacuum, in its lowest form found. Molecules are chosen to fill series, and some have never been made.", "series": ["The ions of MHEt, in the gas", "The ions of AsHX, in the gas", "The ions of AsHₙEt, in the gas", "The ions of AsH₂₋ₙEtₙ, in the gas"], "method": {"structure": "The lowest form found of the neutral, a doublet, from starts that the learned potential OrbMol-v2 proposed. It was relaxed in ωB97X-D3(BJ), in PySCF.", "cross_section": "The binary-encounter-Bethe (BEB) model of Kim and Rudd (Phys. Rev. A 50, 3954), a formula with no fitted constant, on the binding and kinetic energies of Hartree–Fock orbitals from PySCF 2.15.1. Those are in def2-TZVP. The level with the largest share (96%) of the orbital that ωB97X-D3(BJ)'s ion lacks is moved to ωB97M-V's vertical ionisation energy, as is any that lies above that, and the others keep Hartree–Fock's energies, which are often too deep. The rates depend strongly on those levels, so they're rougher than the peak. It's the total over all the ions that a collision gives, but leaves out excitation followed by autoionisation. Orbitals of like energies are listed together. Atoms beyond Ne have that basis uncontracted, and SBKJC core potentials, after Huo and Kim (Chem. Phys. Lett. 319, 576). Ionisation from those cores is left out.", "on_G₀W₀'s_levels": "The same sum, on ωB97X-D3(BJ)'s orbitals in that basis, with their binding energies from PySCF's G₀W₀ (density-fitted, by analytic continuation), and with no level moved. Each estimates a band of the photoelectron spectrum, without spin–orbit coupling, though beyond about 20 eV a real band often breaks up into satellites. Levels that DFT puts deeper than 40 eV only keep DFT's energies, and are marked so. A level's make-up is Löwdin's, in the free atoms' orbitals. Each spin has levels of its own, which only roughly stand for the ion's multiplets.", "dipole_and_polarisability": "ωB97M-V without its VV10 term, in PySCF, with all electrons in x2c-TZVPPall and diffuse functions. The polarisability is the electronic part alone, from the dipole in small static fields."}, "checks_against_measurements": ["On 13 measured peak cross sections of main-group molecules (etchants, CO2 and halides of Si, Ga, Ge and Sn), BEB on Hartree–Fock's levels is off by a mean of 1.54 Å² (20.6%), and it misses the limits that were set beforehand (20% in values, 50% in their differences, and 85% of those with the right sign). Its mean signed error is -9.8%, and its largest is 3.71 Å². Its differences between related molecules are 38% off, and 10 of the 11 that are clearly not zero have the right sign. On those 13, BEB on G₀W₀'s levels is off by 22.7%, and misses the limits too. On 7 more (alcohols, oxides of nitrogen and C2H2), which are too few to judge, the two are off by 12.5% and 20.6%, or 16.1% and 19.5% with a rough value for SiMe4.", "The rates, and the cross sections away from the peak, aren't checked.", "On 240 measured photoelectron bands up to 20 eV, of 50 small closed-shell molecules with no metal (matched in order), G₀W₀ is off by a mean of 0.24 eV (1.6%) and at most 1.0 eV, which passes the limit of 3% that was set beforehand. On 58 measured first bands of closed shells, many with heavy atoms, G₀W₀ is off by a mean of 0.15 eV (1.3%) and at most 0.5 eV, which passes the limit of 3% that was set beforehand. Radicals' aren't checked.", "On 16 measured polarisabilities (of hydrides, halides, three metallocenes and OsO4), ωB97M-V is off by a mean of 0.31 Å³ (3.6%), which passes the limit of 6% that was set beforehand, as do its trends. It had no case like this one, so this counts as unchecked."], "vertical_ionisation_energy_eV": {"ωB97M-V": 8.39, "PBE0-D3(BJ)": 8.51, "r²SCAN-D4": 8.63, "B2GP-PLYP-D3(BJ)": 8.44, "CCSD(T)": 8.46}, "Hartree–Fock_orbitals_[binding_eV,kinetic_eV,electrons]": [[9.0, 14.4, 1, "moved to the ionisation energy"], [9.9, 18.1, 1], [10.3, 19.4, 1], [12.0, 22.3, 2], [13.7, 27.7, 2], [14.3, 30.5, 2], [15.9, 24.3, 2], [16.7, 24.0, 2], [19.5, 16.6, 1], [20.9, 20.4, 1], [23.4, 30.2, 1], [23.8, 26.0, 1], [28.1, 33.0, 2], [305.5, 435.9, 4]], "BEB_cross_section_Å²": {"10 eV": 0.259, "12 eV": 0.87, "15 eV": 2.12, "20 eV": 4.41, "30 eV": 7.55, "50 eV": 9.8, "70 eV": 10.0, "100 eV": 9.48, "200 eV": 7.19, "500 eV": 4.08, "1000 eV": 2.44}, "its_peak": {"eV": 64, "Å²": 10.1}, "BEB_rate_coefficient_for_Maxwellian_electrons_m³_per_s": {"kT = 2 eV": {"value": 4.5e-16, "with_the_methods'_highest_and_lowest_ionisation_energies": [4.1e-16, 4.5e-16]}, "kT = 3 eV": {"value": 3e-15, "with_the_methods'_highest_and_lowest_ionisation_energies": [2.9e-15, 3e-15]}, "kT = 5 eV": {"value": 1.7e-14, "with_the_methods'_highest_and_lowest_ionisation_energies": [1.6e-14, 1.7e-14]}, "kT = 10 eV": {"value": 7.9e-14, "with_the_methods'_highest_and_lowest_ionisation_energies": [7.7e-14, 7.9e-14]}}, "on_G₀W₀'s_levels": {"G₀W₀_levels_[binding_eV,kinetic_eV,electrons,make-up]": [[8.6, 14.6, 1, "95% As 4p"], [9.9, 19.3, 1, "54% As 4p"], [10.2, 20.2, 1, "53% As 4p, 22% C 2p"], [11.6, 22.9, 2, "34% H 1s, 32% As 4p"], [13.0, 28.2, 2, "52% C 2p, 45% H 1s"], [13.4, 30.9, 2, "70% C 2p, 23% H 1s"], [15.0, 24.4, 2, "58% C 2p, 29% H 1s"], [15.7, 24.3, 2, "64% C 2p, 30% H 1s"], [18.1, 19.5, 1, "41% As 4s, 26% H 1s"], [18.9, 23.0, 1, "34% As 4s, 27% H 1s"], [20.9, 28.4, 1, "32% C 2s, 30% H 1s"], [21.1, 25.2, 1, "27% As 4s, 26% C 2s"], [24.5, 33.3, 2, "58% C 2s, 27% H 1s"], [279.6, 435.5, 4, "99% C 1s", "DFT's"]], "BEB_cross_section_Å²": {"10 eV": 0.224, "12 eV": 0.871, "15 eV": 2.26, "20 eV": 4.82, "30 eV": 8.25, "50 eV": 10.6, "70 eV": 10.8, "100 eV": 10.1, "200 eV": 7.67, "500 eV": 4.33, "1000 eV": 2.58}, "its_peak": {"eV": 64, "Å²": 10.8}, "BEB_rate_coefficient_for_Maxwellian_electrons_m³_per_s": {"kT = 2 eV": 4.5e-16, "kT = 3 eV": 3.2e-15, "kT = 5 eV": 1.8e-14, "kT = 10 eV": 8.5e-14}, "agreement": "Its first level, at 8.57 eV, is 2% above ωB97M-V's vertical ionisation energy without its spin–orbit shift. Its peak is 8% above that on Hartree–Fock's levels, and its rate at kT = 3 eV is 4% above theirs."}, "in_ωB97M-V": {"dipole_moment_D": 1.07, "mean_polarisability_Å³": 8.91}, "atoms_in_ωB97X-D3(BJ)_Å": "As 0.000 0.000 0.000; H 0.559 1.417 0.039; C -0.755 -1.511 2.350; C -0.162 -0.162 1.954; H -1.751 -1.645 1.920; H -0.130 -2.336 1.997; H -0.845 -1.601 3.437; H 0.832 -0.026 2.390; H -0.783 0.663 2.315", "run_times": ["ωB97X-D3(BJ) relaxations of a neutral species, with its vibrations, and its single points in four functionals and with spin–orbit coupling, and its ions at that structure, its Hartree–Fock orbitals and its dipole in small fields, in PySCF (9 atoms): 408 s on 4 vCPUs (AMD EPYC).", "ωB97X-D3(BJ) single points of a neutral and its cation, with the neutral's Hartree–Fock orbitals and G0W0 levels, in PySCF (9 atoms): 39 s on 4 vCPUs (Intel Xeon)."]}